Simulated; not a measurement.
{"series": "Exchange of hydroxide, oxide or water for HF, to give M(V) with 2 × fluoride, at a net charge of −1", "what_changes": "the element M", "about": "These values are gathered from the members' own records, and the series may have further members that aren't given here. A pair of members is compared in the methods that have both. The methods disagree on it if two put it in opposite orders, each by more than any stated margin, and it's otherwise too close to tell if one is within that margin. Signs are counted likewise. A percentage is null where the mean size is within the margin. Agreement between methods doesn't show that they're right.", "quantities": [{"quantity": "log₁₀ K of exchange, with 12 outer waters", "methods_and_checks": ["Single points in def2-TZVPD and SMD water, with any CCSD(T) in a local approximation (DLPNO) and near its basis limit, on B3LYP-D4's structures and vibrations of the lowest forms that a learned potential proposed, at 25 °C. Any CCSD(T) has ωB97M-V's outer waters. All methods share their arrangements, which scatter by about 6 kJ/mol a solute, so small differences between members may be chance. We found too few measured constants of this sort to check it. As a rough guide, this is the check of our binding constants. Against 553 binding constants that were measured, or follow from measured constants, ωB97M-V's values with 12 outer waters were 2.5 powers of ten off on average (50% of their mean size), with a mean error of +1.8.", {"for": ["V", "Nb", "Ta"], "about": "The local approximation can err more for a metal's oxo ions than for other species. On seven such reactions it was within 0.04 eV of canonical CCSD(T) for four, and off by 1.0, 2.2 and 2.3 powers of ten for the rest, the last being for HMnO₄'s pKa with no outer waters, which it puts at −2.0 against the canonical −4.3 (about 50% off)."}], "members": [{"member": "V", "note": "[VO₂F(OH)]⁻ + HF ⇌ [VO₂F₂]⁻ + H₂O. Its record lists a doubt.", "ωB97M-V": 1.3, "PBE0-D3(BJ)": -0.4, "r²SCAN-D4": -0.7, "CCSD(T)": 1.1}, {"member": "Nb", "note": "[NbOF(OH)₃(H₂O)]⁻ + HF ⇌ [NbOF₂(OH)₂(H₂O)]⁻ + H₂O.", "ωB97M-V": 8.3, "PBE0-D3(BJ)": 7.1, "r²SCAN-D4": 7.7, "CCSD(T)": 7.8}, {"member": "Mo", "note": "[MoOF(OH)₃(H₂O)]⁻ + HF ⇌ [MoOF₂(OH)₂]⁻ + 2 H₂O.", "ωB97M-V": 3.3, "PBE0-D3(BJ)": 4.7, "r²SCAN-D4": 2.3}, {"member": "Sb", "note": "[SbF(OH)₅]⁻ + HF ⇌ [SbF₂(OH)₄]⁻ + H₂O.", "ωB97M-V": 4.9, "PBE0-D3(BJ)": 4.2, "r²SCAN-D4": 3.9, "CCSD(T)": 4.6}, {"member": "Ta", "note": "[TaF(OH)₅]⁻ + HF ⇌ [TaOF₂(OH)₂(H₂O)]⁻ + H₂O.", "ωB97M-V": 9.0, "PBE0-D3(BJ)": 9.1, "r²SCAN-D4": 7.6}]}, {"quantity": "log₁₀ K of exchange, with no outer waters", "methods_and_checks": ["Single points in def2-TZVPD and SMD water, with any CCSD(T) in a local approximation (DLPNO) and near its basis limit, on B3LYP-D4's structures and vibrations of the lowest forms that a learned potential proposed, at 25 °C. Each species' form was chosen by ωB97M-V, allowing for outer waters, and so needn't be its lowest without them, or in another method. We found too few measured constants of this sort to check it. As a rough guide, this is the check of our binding constants. Against 553 binding constants that were measured, or follow from measured constants, ωB97M-V's values with no outer waters were 9.3 powers of ten off on average (185% of their mean size), with a mean error of +9.3.", {"for": ["V", "Nb", "Ta"], "about": "The local approximation can err more for a metal's oxo ions than for other species. On seven such reactions it was within 0.04 eV of canonical CCSD(T) for four, and off by 1.0, 2.2 and 2.3 powers of ten for the rest, the last being for HMnO₄'s pKa with no outer waters, which it puts at −2.0 against the canonical −4.3 (about 50% off)."}], "members": [{"member": "V", "note": "[VO₂F(OH)]⁻ + HF ⇌ [VO₂F₂]⁻ + H₂O. Its record lists a doubt.", "ωB97M-V": 6.5, "PBE0-D3(BJ)": 6.3, "r²SCAN-D4": 6.8, "LC-ωPBE-D3(BJ)": 7.2, "CCSD(T)": 6.3}, {"member": "Nb", "note": "[NbOF(OH)₃(H₂O)]⁻ + HF ⇌ [NbOF₂(OH)₂(H₂O)]⁻ + H₂O.", "ωB97M-V": 10.1, "PBE0-D3(BJ)": 9.6, "r²SCAN-D4": 10.0, "LC-ωPBE-D3(BJ)": 10.5, "CCSD(T)": 9.6}, {"member": "Mo", "note": "[MoOF(OH)₃(H₂O)]⁻ + HF ⇌ [MoOF₂(OH)₂]⁻ + 2 H₂O.", "ωB97M-V": 9.9, "PBE0-D3(BJ)": 10.4, "r²SCAN-D4": 10.0, "LC-ωPBE-D3(BJ)": 10.9}, {"member": "Sb", "note": "[SbF(OH)₅]⁻ + HF ⇌ [SbF₂(OH)₄]⁻ + H₂O.", "ωB97M-V": 7.6, "PBE0-D3(BJ)": 7.4, "r²SCAN-D4": 8.1, "LC-ωPBE-D3(BJ)": 7.9, "CCSD(T)": 7.4}, {"member": "Ta", "note": "[TaF(OH)₅]⁻ + HF ⇌ [TaOF₂(OH)₂(H₂O)]⁻ + H₂O.", "ωB97M-V": 10.5, "PBE0-D3(BJ)": 10.6, "r²SCAN-D4": 10.7, "LC-ωPBE-D3(BJ)": 10.5}]}, {"quantity": "the product's shortest bond from the centre to that ligand, in Å", "methods_and_checks": ["B3LYP-D4 in C-PCM water, with no outer waters. Each species' form was chosen by ωB97M-V, allowing for outer waters, and so needn't be its lowest without them, or in another method."], "members": [{"member": "V", "note": "In [VO₂F₂]⁻.", "B3LYP-D4": 1.796}, {"member": "Nb", "note": "In [NbOF₂(OH)₂(H₂O)]⁻.", "B3LYP-D4": 1.987}, {"member": "Mo", "note": "In [MoOF₂(OH)₂]⁻.", "B3LYP-D4": 1.958}, {"member": "Sb", "note": "In [SbF₂(OH)₄]⁻.", "B3LYP-D4": 1.981}, {"member": "Ta", "note": "In [TaOF₂(OH)₂(H₂O)]⁻.", "B3LYP-D4": 1.994}]}]}